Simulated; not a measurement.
{"formula": "Sc4NiRh2Zn", "space_group": "R-3m", "property": "electric field gradients and quadrupole couplings", "method": {"name": "r²SCAN", "program": "our DFT code", "known_error": "In our tests on 74 crystals, 83 quadrupole couplings of various elements lay typically 10% from the measured ones, and within 25% four times in five, though small ones can be far off."}, "notes": ["The gradients are for atoms at rest. Vzz is the tensor's principal value of largest size. A coupling is the size of eQVzz/h, for the isotope's tabulated quadrupole moment Q (Stone, IAEA, INDC(NDS)-0833, 2021). A site's number counts its element's sites in the structure's order.", "The gradient at Ni is less sure than the known error says. In our repeats of gradients over 0.3 × 10²¹ V/m² that passed our other checks, our DFT code's and VASP's sizes differed by over a quarter at 17 of 48 sites of Ni and 12 of 44 of Ir, against 4% of all others."], "caution": "Some of these results are doubtful; see the notes after them.", "structure": {"cell": {"a": 4.56, "c": 22.408}, "sites": [["Sc", "6c", 0, 0, 0.1216], ["Sc", "6c", 0, 0, 0.3723], ["Ni", "3a", 0, 0, 0], ["Rh", "6c", 0, 0, 0.25], ["Zn", "3b", 0, 0, 0.5]], "relaxed_in": "r²SCAN", "starting_structure": "a calculated one from the Alexandria database"}, "values": {"sites": {"Sc1": {"Vzz_1e21_V_per_m2": -0.48, "asymmetry": 0.0, "Vzz_axis": "along c (along its bonds to Ni and Rh)", "isotope": "45Sc", "quadrupole_coupling_size_MHz": 2.53, "highest_NQR_line_MHz": 0.543}, "Sc2": {"Vzz_1e21_V_per_m2": 0.48, "asymmetry": 0.0, "Vzz_axis": "along c (along its bonds to Rh and Zn)", "isotope": "45Sc", "quadrupole_coupling_size_MHz": 2.55, "highest_NQR_line_MHz": 0.547}, "Ni": {"Vzz_1e21_V_per_m2": 0.6, "asymmetry": 0.0, "isotope": "61Ni", "quadrupole_coupling_size_MHz": 2.35, "highest_NQR_line_MHz": 1.18}, "Rh": {"Vzz_1e21_V_per_m2": -0.64, "asymmetry": 0.0}, "Zn": {"Vzz_1e21_V_per_m2": -0.29, "asymmetry": 0.0, "isotope": "67Zn", "quadrupole_coupling_size_MHz": 0.859, "highest_NQR_line_MHz": 0.258}}}, "ground_state": {"method": "r²SCAN", "program": "our DFT code", "energy_above_hull_meV_per_atom": 30, "magnetic_order": "none"}, "notes_on_the_results": {"notes": ["At Ni, Rh and Zn, a coarser mesh of k-points may change the gradient by up to a quarter, or by 0.04 × 10²¹ V/m² where it is small."]}, "run_times": {"this_property": ["Our DFT code, r²SCAN single point with electric field gradients (8 atoms, 2,916 k-points): 13 s on 16 vCPUs (AMD EPYC).", "Our DFT code, r²SCAN single point with electric field gradients (8 atoms, 1,372 k-points): 24 s on 4 vCPUs (AMD EPYC).", "Together these used 5.1 vCPU-minutes."]}}